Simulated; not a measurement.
{"formula": "CaBiCrO5", "space_group": "P2_1/c", "property": "orbital make-up of the electronic states", "method": {"name": "r²SCAN+U (U = 1 eV on Cr), with Löwdin's projections of the states", "program": "our DFT code", "known_error": "In our tests on eleven compounds of Cr to Ni, VASP's U, which acts on other orbitals than our DFT code's, gave the d states 1 to 9 points more of the valence edge, in one made the lowest empty state another band's, and moved the d states' centre up by up to 0.4 eV and the anion's p down by up to 0.6 in the five where those were compared, while another choice of orbitals often changes a share by 10 to 60% of itself."}, "notes": ["Our DFT code projects the states on free atoms' orbitals, made orthogonal by Löwdin's method, and our own script averages over energy, so counts and shares are approximate.", "A shell's centre is the mean energy of the middle 80% of its filled states, over all its element's atoms, and its marks are the means around their 10% and 90% points. Its count includes its share of the bonds, so a formally empty shell has one too.", "What a shell has below the lowest energy that is counted, as in the 2s bands of N, O and F, is left out, so its count can be short.", "Energies are from the valence-band top, and states are counted down to −12 eV, or −17 for Bi 6s. A shell may have gaps between its marks, so its centre is a mean and needn't be a level. Weight in a distant band can pull a mark far out, and the centre too.", "The U lowers the filled states of the shell that it acts on and raises the empty ones, so these figures depend on its size.", "The shares of the highest filled and the lowest empty state are means over any states that are degenerate with them. Those within 0.3 eV can differ, since a flatter band nearby can outweigh that state.", "The rest of the states lies in shells that aren't named, such as most elements' outer s, or in no orbital, as between the atoms. Most metals' empty p shells aren't projected on, so their neighbours' counts and shares take in part of that weight.", "The empty d shell of Ca is projected on for the shares, and not for the counts.", "The d shell of Ca is wide enough to take in part of the neighbours' states, so its weight in the filled states can be too high.", "These states are calculated without spin–orbit coupling, which would split Bi 6p.", "The remaining notes are on the crystal's structure and ground state.", "r²SCAN+U can choose the wrong magnetic order, or give one to a crystal that really has none."], "caution": "The crystal's structure or ground state is in some doubt; see the notes after the results.", "values": {"filled_shells": {"Bi 6s": {"electrons_per_atom": 1.7, "centre_eV": -9.38, "lower_mark_eV": -11.0, "upper_mark_eV": -2.5}, "Bi 6p": {"electrons_per_atom": 1.3, "centre_eV": -4.73, "lower_mark_eV": -6.2, "upper_mark_eV": -2.3}, "Cr 3d": {"electrons_per_atom": 3.9, "centre_eV": -4.85, "lower_mark_eV": -6.0, "upper_mark_eV": -1.2}, "O 2p": {"electrons_per_atom": 4.9, "centre_eV": -3.88, "lower_mark_eV": -5.7, "upper_mark_eV": -2.4}}, "shares_within_0.3_eV_of_the_valence_band_top_percent": {"Cr 3d": 46, "O 2p": 45, "Bi 6p": 3, "Ca 3d": 2, "the rest": 4}, "shares_within_0.3_eV_of_the_conduction_band_bottom_percent": {"Cr 3d": 53, "O 2p": 36, "Bi 6p": 4, "Ca 3d": 2, "Bi 6s": 1, "the rest": 5}, "shares_of_the_highest_filled_state_percent": {"O 2p": 49, "Cr 3d": 45, "Ca 3d": 2, "Bi 6p": 1, "the rest": 3}, "shares_of_the_lowest_empty_state_percent": {"Cr 3d": 53, "O 2p": 33, "Bi 6p": 6, "Ca 3d": 2, "the rest": 6}, "other_spins_edge_below_the_valence_band_top_eV": 1.8, "other_spins_edge_above_the_conduction_band_bottom_eV": 0.9, "top_and_bottom_have_opposite_spins": false}, "structure": {"cell": {"a": 5.691, "b": 11.777, "c": 8.041, "beta": 109.51}, "sites": [["Ca", "4e", 0.0473, 0.092, 0.1887], ["Bi", "4e", 0.4606, 0.093, 0.8289], ["Cr", "4e", 0.3286, 0.6448, 0.0226], ["O", "4e", 0.1931, 0.7254, 0.5064], ["O", "4e", 0.2547, 0.5588, 0.1722], ["O", "4e", 0.2492, 0.5757, 0.8262], ["O", "4e", 0.273, 0.0229, 0.0134], ["O", "4e", 0.3676, 0.178, 0.4074]], "relaxed_in": "r²SCAN+U (U = 1 eV on Cr)", "starting_structure": "a calculated one from the Alexandria database"}, "ground_state": {"method": "r²SCAN+U", "program": "our DFT code", "energy_above_hull_meV_per_atom": 52, "magnetic_order": "ferromagnetic", "kind_of_order_is_decided_in_this_method": false}, "notes_on_the_results": {"notes": ["The remaining notes are on the crystal's structure and ground state.", "The magnetic order is undecided, since the lowest states are too close to rank with confidence.", "The gap depends on the order: in r²SCAN+U and on the same k-points, another state, with opposed spins and no net moment, has a gap that is 0.07 eV wider.", "The electrons with a U may settle in several states, and this is the lowest that a search found in this cell.", "The ground state's band edges weren't searched for again with spin–orbit coupling, so its gap with that may be too wide.", "In our tests on oxides of tetravalent or pentavalent Cr, so narrow a gap in r²SCAN with a U was typically a quarter of HSE06's. So it may be several times too narrow, though the only one that we could set against measurement was too wide."]}, "run_times": {"this_property": ["Our DFT code, r²SCAN+U single point with density of states, 2 runs (32 atoms, 72 k-points, 440-point k-mesh for the density of states, spin-polarised): 13 to 15 min each on 16 vCPUs (AMD EPYC).", "Of these, the runs added for the analysis of the shells (methods run: r²SCAN+U) used 3.5 vCPU-hours.", "Of these, the runs added for the analysis of the band edges (methods run: r²SCAN+U) used 3.9 vCPU-hours.", "A calculation may also rest on runs that weren't added for it."]}}